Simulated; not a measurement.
{"series": "Hf0.5Zr0.5O2 with 2 X on cation sites and 1 anion vacancy, in a cell of 32 formula units, as a (111) film at +3% strain", "what_changes": "the element X", "about": "These values are gathered from the members' own records, and the series may have further members that aren't given here. A pair of members is compared in the methods that have both. The methods disagree on it if two put it in opposite orders, each by more than any stated margin, and it's otherwise too close to tell if one is within that margin. Signs are counted likewise. A percentage is null where the mean size is within the margin. Agreement between methods doesn't show that they're right.", "quantities": [{"quantity": "the monoclinic (P2₁/c) phase's energy over that of the polar phase in the film's named orientation, in meV per formula unit"}, {"quantity": "the tetragonal (P4₂/nmc) phase's energy over that of the polar phase in the film's named orientation, in meV per formula unit"}, {"quantity": "the best-oriented polar phase's energy over that of the polar phase in the film's named orientation, in meV per formula unit"}, {"quantity": "the polar phase's gap, in eV", "methods_and_checks": ["DFT, from structures that the learned potential PET-MAD proposed. Each semilocal functional has its own relaxations, and any other method is a single point on those of r²SCAN+rVV10. A film is a bulk cell, strained from its own composition's stress-free polar phase. The gap counts a defect's level. The nearest checks against measurements follow. The HSE06 gap, against a film of Hf0.5Zr0.5O2: 6% too high on 1 value (mark 10%). This met our marks."], "agreement": {"margin": 0.03, "all methods": {"on_each_pair's_order": {"agree": 3, "disagree": 0, "too_close_to_tell": 3}}, "r²SCAN against r²SCAN+rVV10": {"on_each_pair's_order": {"agree": 4, "disagree": 0, "too_close_to_tell": 2}, "mean_difference": 0.0575, "mean_absolute_difference_as_percent_of_the_mean_size": 1.5}, "PBEsol against r²SCAN+rVV10": {"on_each_pair's_order": {"agree": 3, "disagree": 0, "too_close_to_tell": 3}, "mean_difference": -0.405, "mean_absolute_difference_as_percent_of_the_mean_size": 10.3}, "LDA against r²SCAN+rVV10": {"on_each_pair's_order": {"agree": 4, "disagree": 0, "too_close_to_tell": 2}, "mean_difference": -0.438, "mean_absolute_difference_as_percent_of_the_mean_size": 11.2}, "HSE06 against r²SCAN+rVV10": {"on_each_pair's_order": {"agree": 4, "disagree": 0, "too_close_to_tell": 2}, "mean_difference": 1.11, "mean_absolute_difference_as_percent_of_the_mean_size": 28.3}}}, {"quantity": "the barrier to uniform reversal by the tetragonal structure, in meV per formula unit"}, {"quantity": "the barrier to uniform reversal across the cation planes, in meV per formula unit"}, {"quantity": "the barrier on the lowest free path found, in meV per formula unit"}, {"quantity": "the polarisation that reverses by the tetragonal structure, in μC/cm²", "methods_and_checks": ["DFT, from structures that the learned potential PET-MAD proposed. Each semilocal functional has its own relaxations, and any other method is a single point on those of r²SCAN+rVV10. A film is a bulk cell, strained from its own composition's stress-free polar phase. The nearest checks against measurements follow, for r²SCAN+rVV10. The polarisation by the tetragonal route, against spontaneous ones inferred from Y-doped HfO2 films: 12% off on 3 values (mark 20%). This met our marks. That polarisation, against √3 times the remanent one of (111) HfO2 films with Ce, Y or Zr: 2.1 times as large on 5 values (mark 20%); the changes are 46% off; 2 of 2 go the right way. This missed our marks. A remanent value counts only the part of a film that is polar and switches."], "agreement": {"margin": 0.3, "all methods": {"on_each_pair's_order": {"agree": 2, "disagree": 0, "too_close_to_tell": 1}}, "r²SCAN against r²SCAN+rVV10": {"on_each_pair's_order": {"agree": 3, "disagree": 0}, "mean_difference": -3.73, "mean_absolute_difference_as_percent_of_the_mean_size": 9.7}, "PBEsol against r²SCAN+rVV10": {"on_each_pair's_order": {"agree": 3, "disagree": 0}, "mean_difference": 0.633, "mean_absolute_difference_as_percent_of_the_mean_size": 1.7}, "LDA against r²SCAN+rVV10": {"on_each_pair's_order": {"agree": 2, "disagree": 0, "too_close_to_tell": 1}, "mean_difference": 3.6, "mean_absolute_difference_as_percent_of_the_mean_size": 9.4}}}, {"quantity": "the polarisation that reverses across the cation planes, in μC/cm²", "methods_and_checks": ["DFT, from structures that the learned potential PET-MAD proposed. Each semilocal functional has its own relaxations, and any other method is a single point on those of r²SCAN+rVV10. A film is a bulk cell, strained from its own composition's stress-free polar phase. The nearest checks against measurements follow, for r²SCAN+rVV10. The polarisation by the tetragonal route, against spontaneous ones inferred from Y-doped HfO2 films: 12% off on 3 values (mark 20%). This met our marks. That polarisation, against √3 times the remanent one of (111) HfO2 films with Ce, Y or Zr: 2.1 times as large on 5 values (mark 20%); the changes are 46% off; 2 of 2 go the right way. This missed our marks. A remanent value counts only the part of a film that is polar and switches."], "agreement": {"margin": 0.3, "all methods": {"on_each_pair's_order": {"agree": 0, "disagree": 3, "too_close_to_tell": 3}}, "r²SCAN against r²SCAN+rVV10": {"on_each_pair's_order": {"agree": 0, "disagree": 3, "too_close_to_tell": 3}, "mean_difference": 3.65}, "PBEsol against r²SCAN+rVV10": {"on_each_pair's_order": {"agree": 0, "disagree": 0, "too_close_to_tell": 6}, "mean_difference": 0.25, "mean_absolute_difference_as_percent_of_the_mean_size": 0.5}, "LDA against r²SCAN+rVV10": {"on_each_pair's_order": {"agree": 2, "disagree": 0, "too_close_to_tell": 4}, "mean_difference": -0.75, "mean_absolute_difference_as_percent_of_the_mean_size": 1.0}}}]}